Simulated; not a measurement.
{"formula": "Sc2VCo3", "space_group": "R-3m", "property": "orbital make-up of the electronic states", "method": {"name": "r²SCAN, with Löwdin's projections of the states", "program": "our DFT code", "known_error": "In our tests on 61 crystals, our DFT code and VASP agreed within 0.05 eV on a centre and 1 point on a share nine times in ten, but another choice of orbitals often changes a share by 10 to 60% of itself, and typically moves a centre by 0.1 eV, or by 0.3 for an early metal's d and 0.7 for a metal's p."}, "notes": ["Our DFT code projects the states on free atoms' orbitals, made orthogonal by Löwdin's method, and our own script averages over energy, so counts and shares are approximate.", "A shell's centre is the mean energy of the middle 80% of its filled states, over all its element's atoms, and its marks are the means around their 10% and 90% points. Its count includes its share of the bonds, so a formally empty shell has one too.", "Energies are from the Fermi level, and states are counted down to −12 eV, or −17 for Sc 3d and V 3d. A shell may have gaps between its marks, so its centre is a mean and needn't be a level. Weight in a distant band can pull a mark far out, and the centre too.", "Densities of states are of both spins, and are converged to about 5%, except beside narrow peaks and in dips. Those at the Fermi level are averaged over about 0.1 eV, so beside a steep edge they take in its tail.", "The rest of the states lies in shells that aren't named, such as most elements' outer s, or in no orbital, as between the atoms. Most metals' empty p shells aren't projected on, so their neighbours' counts and shares take in part of that weight.", "The d shell of Sc is wide enough to take in part of the neighbours' states, so its weight in the filled states and at the Fermi level can be too high.", "The remaining notes are on the crystal's structure and ground state.", "r²SCAN puts the magnetic metals Cr, Fe and Co too low in energy beside many of their compounds, so one that has been made can seem unstable, most of all where that element is among its competing phases."], "structure": {"cell": {"a": 5.08, "c": 11.064}, "sites": [["Sc", "6c", 0, 0, 0.3719], ["V", "3a", 0, 0, 0], ["Co", "9d", 0.5, 0, 0.5]], "relaxed_in": "r²SCAN", "starting_structure": "a calculated one, made by putting other elements into a structure from the Materials Project or the Crystallography Open Database and relaxing it with the learned potential PET-OMat"}, "values": {"filled_shells": {"Sc 3d": {"electrons_per_atom": 2.0, "centre_eV": -1.99, "lower_mark_eV": -3.8, "upper_mark_eV": -0.6}, "V 3d": {"electrons_per_atom": 4.0, "centre_eV": -2.11, "lower_mark_eV": -3.7, "upper_mark_eV": -0.5}, "Co 3d": {"electrons_per_atom": 7.9, "centre_eV": -1.88, "lower_mark_eV": -3.2, "upper_mark_eV": -0.7}}, "states_at_the_fermi_level_per_eV_per_atom": 0.67, "mean_states_per_eV_per_atom_in_ranges_from_the_fermi_level": {"−1.5 to 0 eV": 1.34, "−0.3 to 0 eV": 0.67, "0 to 0.3 eV": 0.63, "0 to 1.5 eV": 1.02}, "shares_at_the_fermi_level_percent": {"Co 3d": 43, "V 3d": 22, "Sc 3d": 21, "the rest": 14}, "states_at_the_fermi_level_per_eV_per_atom_of_its_element": {"Sc 3d": 0.41, "V 3d": 0.9, "Co 3d": 0.58}}, "ground_state": {"method": "r²SCAN", "program": "our DFT code", "energy_above_hull_meV_per_atom": 43, "magnetic_order": "none"}, "notes_on_the_results": {"notes": ["Within 1.5 eV of the Fermi level the density of states, per eV and atom and averaged over about 0.1 eV, is highest (2.10) at the lower end of that range. Within 1.5 eV of the Fermi level it is lowest (0.58) at +0.30 eV."]}, "run_times": {"this_property": ["Our DFT code, r²SCAN single point with density of states (6 atoms, 9×9×9 k-mesh, 16×16×16 k-mesh for the density of states): 12 s on 16 vCPUs (AMD EPYC)."]}}